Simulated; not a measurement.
{"formula": "Ba2Bi2O7", "space_group": "Imma", "property": "point defect", "of": {"defect": "N on O's site", "site": ["O", "4e", 0, 0.25, 0.8512]}, "method": {"name": "HSE06 supercell at one k-point, with the atoms held where r²SCAN left them after a search in PBEsol, and corrected for its size", "program": "VASP 6.6.1, with our DFT code for the band gap and the permittivities, and pydefect 0.10.1 for the correction"}, "notes": ["Only the nearest neighbours are listed, so longer bonds may be left out."], "caution": "Some of these results are doubtful; see the notes after them.", "values": {"host_band_gap_eV": 1.43, "stable_charges": null, "transition_levels": [{"charges": "+3/+2", "above_valence_band_eV": 0.32, "below_conduction_band_eV": 1.11}, {"charges": "+2/+1", "above_valence_band_eV": null, "below_conduction_band_eV": null}, {"charges": "+1/0", "above_valence_band_eV": null, "below_conduction_band_eV": null}]}, "structure": {"cell": {"a": 8.011, "b": 11.038, "c": 8.175}, "sites": [["Ba", "4a", 0, 0, 0], ["Ba", "4c", 0.25, 0.25, 0.25], ["Bi", "4b", 0, 0, 0.5], ["Bi", "4d", 0.25, 0.25, 0.75], ["O", "4e", 0, 0.25, 0.8512], ["O", "8h", 0, 0.0915, 0.2851], ["O", "16j", 0.204, 0.1192, 0.5673]], "relaxed_in": "r²SCAN", "starting_structure": "a guess, made by putting other elements into another crystal's structure, and relaxing or resizing it with learned potentials"}, "ground_state": {"method": "r²SCAN", "program": "our DFT code", "energy_above_hull_meV_per_atom": 0, "magnetic_order": "none"}, "notes_on_the_results": {"notes": ["Charges from +3 to −1 were calculated, in a supercell of 88 atoms whose images lie 11.4 Å apart. There, at one mean-value k-point, away from Γ, VASP relaxed 21 defect structures with PBEsol, and then, with r²SCAN, the best at each charge that the defect held. A relaxation stops, often at its first step in the second functional, once it is predicted to gain under 4 meV more in the first or 8 meV in the second, and that gain is counted. One that runs out of steps may have up to 50 meV left. The size correction (after Kumagai and Oba) uses a static permittivity of 16.5 to 19.4 by axis. Of three sites it is on the one that is lowest at a charge of −1, by 0.24 and 0.81 eV in PBEsol. Its other charges were started only there, and on another site its levels may differ.", "VASP then ran HSE06 on four of the defect's structures and on the perfect cell, with the atoms held. Those are the states that were stable in r²SCAN or might become so, and the hybrid hasn't tested any other charge. The valence-band top is the perfect cell's highest level, moved by r²SCAN's step from its k-point to the true top, and the gap of 1.4 eV is HSE06's by our DFT code. These values leave out spin–orbit coupling, which widens the ground state's gap by 0.03 eV.", "As the Fermi level rises through the gap, the defect's charge seems to go from +3 to +2, then +1, then 0. (+3/+2) lies 0.32 eV above the valence-band top and 1.11 eV below the conduction-band bottom. (+2/+1) isn't settled: at a charge of +1, a further electron may well be held like the one before it, but this method can't show by how much. (+1/0) isn't settled: at a charge of +1, a further electron may well be held like the one before it, but this method can't show by how much. It isn't known whether the defect can turn negative.", "Counting from the valence-band top, the study from r²SCAN's energies, in the same gap, has (+3/+2) at 0.37 eV; (+2/+1) not settled; (+1/0) not settled. Not all of that study's levels are settled.", "At a charge of +2, with one unpaired electron and 67% of the atoms' spin on one N and one O, it has 1 O at 1.24 Å, 1 Bi at 2.36 Å and 1 Ba at 3.02 Å, where O had 2 Bi at 2.17 Å and 2 Ba at 3.02 Å (of which 1 Ba is now 3.34 Å away and 1 Bi is now 2.46 Å away), and lies 0.3 Å off the site, and one O atom has moved 2.7 Å off its site. At a charge of +3, it has 1 O at 1.21 Å, where O had 2 Bi at 2.17 Å and 2 Ba at 3.02 Å (of which 2 Ba are now 3.30 Å away and 2 Bi are now 2.41 to 2.48 Å away), and one O atom has moved 2.6 Å towards the defect's site.", "At a charge of +3, HSE06 leaves a force of 1.5 eV/Å, net of any in the perfect cell, on an atom, so that state might gain up to some tenths of an eV by relaxing.", "These further numbers aren't settled. By HSE06's own states, at +3, +2, +1 and 0, the metastable (+1/0) lies 0.28 eV below the conduction-band bottom, and (+2/+1) lies 0.44 eV inside the conduction band. The energy of so spread an electron depends on the cell. At its one k-point, the perfect crystal's lowest empty level lies 0.42 eV above the conduction-band bottom, and the electron gains up to 0.09 eV by exchange with itself.", "The remaining notes are on the crystal's structure and ground state.", "At its size, the gap in r²SCAN is typically 20 to 40% too narrow, by our tests, and can be under half the real one."], "on_the_method": {"known_error": "Only two deep acceptors' levels were checked, which were 0.06 and 0.13 eV deeper than measured."}}, "run_times": {"this_property": ["Our DFT code, r²SCAN single point (22 atoms, 3×3×3 k-mesh): 15 s on 4 vCPUs (AMD EPYC).", "Our DFT code, HSE06 single point with band energies (22 atoms, 48 k-points, bands at 3 k-points): 19 min on 16 vCPUs (AMD EPYC).", "Our DFT code, r²SCAN single point with band energies (22 atoms, 4×4×4 k-mesh, bands at 4 k-points): 18 s on 4 vCPUs (AMD EPYC).", "Our DFT code, r²SCAN DFPT Γ-point phonons, permittivity and Born charges with their ground state (22 atoms, 4×4×4 k-mesh, further k-points of its own for the field's response): 2.5 min on 16 vCPUs (AMD EPYC).", "pydefect, finite-size charge corrections, 24 runs: 2 to 4 s each on 4 vCPUs, summing to 66 s.", "Its runs, timed or not, include those on the perfect crystal, and the semilocal search for the defect's structures."]}}